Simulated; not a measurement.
{"material": "amorphous Hf₅₀Zr₂₇Al₁₃Nb₁₀ oxide", "nominal_atomic_percent": {"Al": 4.36, "Hf": 16.75, "Nb": 3.35, "O": 66.5, "Zr": 9.05}, "how_its_cells_were_made": "The learned potential PET-MAD-S 1.6 cooled 6 melts of about 101 atoms (starting temperature 4300 to 4500 K) at 94 to 99 K/ps, with its pressure corrected to DFT's, to 45% of their starting temperature, and then to 300 K in a few ps. VASP, in r²SCAN+rVV10 without spin, then relaxed each glass's atoms and volume at 0 K. Springs kept the hot anions from pairing. So fast a quench leaves more disorder than a real glass has, and the composition may really crystallise or unmix.", "cell": "Number 4 of 6. One cell's values scatter about the glass's.", "atoms_in_the_cell": {"Al": 4, "Hf": 17, "Nb": 4, "O": 68, "Zr": 9}, "structure": {"method": "A learned potential's quench, last relaxed in r²SCAN+rVV10 by our DFT code.", "cubic_cell_side_angstrom": 10.837, "positions_angstrom": {"Al": [[2.56, 2.4, 1.81], [1.59, 5.47, 9.99], [0.93, 8.83, 5.76], [6.68, 7.05, 8.12]], "Hf": [[2.29, 5.08, 3.97], [10.61, 9.6, 2.34], [5.84, 3.81, 6.63], [7.51, 6.34, 5.29], [6.36, 0.32, 4.91], [3.82, 9.98, 6.68], [5.54, 1.42, 1.0], [3.41, 10.68, 3.42], [2.08, 2.18, 5.41], [3.31, 2.96, 8.62], [6.78, 6.61, 2.13], [10.14, 5.76, 1.84], [9.8, 0.33, 5.01], [9.92, 4.37, 4.54], [0.56, 10.8, 8.22], [5.48, 3.26, 3.53], [2.81, 8.04, 1.49]], "Nb": [[10.72, 6.07, 7.65], [7.28, 4.14, 9.7], [2.88, 0.13, 10.32], [8.41, 9.53, 7.57]], "O": [[7.51, 5.91, 9.16], [5.65, 4.37, 10.61], [0.33, 4.5, 8.75], [10.4, 0.63, 3.03], [9.62, 9.71, 9.16], [9.33, 5.43, 6.25], [3.51, 0.55, 1.31], [4.41, 8.09, 6.53], [9.15, 9.92, 0.81], [0.59, 7.18, 6.32], [3.73, 3.59, 4.54], [0.37, 4.94, 0.38], [2.5, 6.47, 0.31], [7.75, 0.3, 8.42], [6.11, 2.23, 5.27], [3.27, 6.13, 5.49], [1.21, 10.19, 10.08], [4.14, 10.29, 8.78], [3.55, 9.13, 10.81], [4.32, 2.94, 1.68], [2.23, 3.21, 7.04], [5.19, 0.97, 3.17], [9.91, 7.09, 8.9], [8.1, 10.57, 5.97], [4.91, 2.21, 7.62], [2.21, 1.56, 3.34], [4.33, 4.61, 7.8], [10.6, 9.27, 4.34], [2.38, 4.21, 2.16], [9.61, 1.76, 0.76], [6.02, 10.53, 10.76], [6.72, 4.52, 4.82], [5.78, 10.65, 6.91], [4.98, 6.96, 0.94], [4.31, 1.69, 10.09], [6.24, 7.32, 4.01], [1.86, 6.4, 8.45], [5.57, 5.03, 2.47], [7.31, 8.54, 9.13], [8.53, 6.1, 3.53], [0.54, 1.0, 6.12], [10.48, 7.75, 1.29], [8.91, 3.87, 10.45], [7.74, 7.87, 6.77], [4.21, 8.93, 2.61], [6.93, 2.5, 2.14], [1.85, 9.54, 7.22], [5.05, 7.28, 8.89], [2.5, 9.07, 4.8], [8.39, 6.2, 0.89], [2.87, 4.23, 10.11], [2.19, 1.16, 8.66], [9.62, 3.89, 2.57], [3.4, 0.69, 5.46], [4.94, 9.75, 4.74], [10.21, 1.48, 9.09], [0.92, 3.8, 4.87], [7.97, 0.36, 3.65], [9.32, 2.42, 4.7], [7.11, 8.28, 0.94], [6.14, 5.94, 6.79], [10.2, 9.69, 6.77], [1.7, 9.6, 2.17], [1.58, 2.03, 0.37], [0.36, 5.83, 3.56], [3.12, 6.66, 2.97], [6.99, 1.91, 10.26], [7.25, 3.46, 7.93]], "Zr": [[8.86, 8.05, 10.7], [8.84, 2.0, 2.64], [10.78, 3.01, 10.38], [4.2, 7.78, 4.44], [3.67, 6.44, 7.5], [4.04, 5.02, 0.92], [5.49, 8.54, 10.47], [8.73, 0.56, 10.24], [5.77, 0.78, 8.74]]}}, "density": {"method": "The volume that VASP's r²SCAN+rVV10 gave after the learned potential's quench.", "known_error": "It was 4% from the measured density (root mean square) in 45 oxide glasses and dense films.", "g_per_cm3": 7.08}, "thermal_conductivity": {"method": "Calculated by the harmonic theory of Allen and Feldman, in r²SCAN+rVV10 without spin, by our plane-wave PAW DFT code. That relaxed the cell's atoms again at its volume, to 0.003 eV/Å, and found its force constants by perturbation theory, at 500 eV and Γ. They were interpolated to 4×4×4 wavevectors, with the long-ranged forces of the Born charges. A mode's diffusivity sums its couplings to the others by the heat flux, and we gave that sum's delta function a Gaussian's standard deviation of 1.2 meV, which is four spacings of the lower half of the modes. The modes have Bose–Einstein statistics, and the structure is frozen at every temperature. Anharmonicity, the long free paths of sound waves, any electrons' heat and a film's interfaces are left out.", "known_error": "It usually reads low, and it failed its check on films. For about 55 bulk oxide glasses at room temperature, it gave a median 0.8 of the measured value, and 0.65 to 1.1 for eight in ten. About a quarter of those were measured as diffusivities, which we multiplied by our own heat capacities. For 19 oxide and nitride films the median was 0.8 too, but that range was 0.5 to 1.6, and it predicted the changes between one laboratory's films no better than assuming none. In–Zn and In–Ga–Zn oxides read 0.45 to 0.75, and no oxide of Hf or Zr could be checked. Other temperatures are nearly unchecked, and the cold values can be much lower still, as Si₃N₄'s was at 100 K.", "at_300_k_w_per_m_k": 0.864, "along_x_y_and_z_at_300_k_w_per_m_k": [0.81, 0.866, 0.917], "by_temperature_w_per_m_k": {"100 K": 0.403, "150 K": 0.571, "200 K": 0.7, "250 K": 0.795, "300 K": 0.864, "400 K": 0.952, "500 K": 1.0, "600 K": 1.03}}, "dielectric_response": {"method": "Perturbation theory in r²SCAN+rVV10 by our DFT code, on a shifted 2×2×2 mesh, with the ions' part from the harmonic modes at Γ. One soft mode can dominate that part in a cell.", "known_error": "These weren't themselves checked against measurements. In 356 oxide cells both constants were a median 2% above those of a method in VASP, whose static constant erred by about 25% against measured oxides. That one was 1.6 to 1.8 times too high for five of nine films with much La or Zr, and only 0.4 to 0.6 of the four highest measured constants, those of Nb₂O₅, SrTa₂O₆, LaLuO₃ and a bismuth borate.", "electronic_dielectric_constant": 4.33, "static_dielectric_constant": 17.8, "mean_born_charges_e": {"Al": 3.14, "Hf": 4.97, "Nb": 5.59, "O": -2.44, "Zr": 5.19}}, "run_times": ["r²SCAN+rVV10 relaxation, perturbation theory with a field and Allen–Feldman sums in our DFT code (102 atoms): 676 s on 16 vCPUs (AMD EPYC)."]}